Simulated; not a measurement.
{"formula": "GdBiO4", "space_group": "P2_1/c", "property": "surface energy and band edges", "of": {"face": "(2 1 0)", "termination": "2 O (out of 3 O), with O at 0.98 Å, O at 1.35 Å, O at 1.47 Å, O (out of 3 O) at 1.65 Å and O at 1.83 Å beneath it as cut"}, "method": {"name": "r²SCAN on a slab, with HSE06 for the band edges that are marked so", "program": "dft", "known_error": "Magnets with a gap are untested, and on ten faces of other crystals ionisation energies were on average 0.8 eV too low in r²SCAN and 0.4 eV off in HSE06, and up to 1.7 and 1.1 too low."}, "notes": ["The slab was started in the crystal's magnetic order, and no other was tried at the face.", "The band edges are the crystal's own, and leave out the face's states in the gap.", "The moments are sizes, for each element's outermost atoms, however deep those lie. Each is within a sphere whose radius is about 0.4 of its atom's shortest bond, so a change in that bond at the face changes the value by that alone.", "The cut isn't flat, but goes round some atoms.", "The cut breaks 13.4 Bi–O (2.06 to 2.15 Å) and 3.8 Gd–O (2.27 to 2.75 Å) bonds per nm², for the two new faces together.", "The slab's atoms weren't shaken in DFT, so any distortion that orders the orbitals at the face may have been missed. In our tests with a U on six faces whose ions have a choice of orbitals, shaking lowered two surface energies, by 12 and 23%.", "The slab is bare and stoichiometric. A learned potential (PET-OMat, with Tb for Gd) chose its cut and starting positions, from which r²SCAN relaxed it, with its middle held. A reconstruction may have been missed.", "The remaining notes are on the crystal's structure and ground state.", "The gap in r²SCAN is typically 20 to 30% too narrow, by our tests.", "r²SCAN can choose the wrong magnetic order, or give one to a crystal that really has none."], "caution": "Some of these results are doubtful; see the notes after them.", "structure": {"cell": {"a": 7.776, "b": 5.505, "c": 7.778, "beta": 96.8}, "sites": [["Gd", "4e", 0.1356, 0.2311, 0.3881], ["Bi", "4e", 0.3392, 0.7276, 0.182], ["O", "4e", 0.1109, 0.5083, 0.1664], ["O", "4e", 0.1625, 0.0006, 0.115], ["O", "4e", 0.3301, 0.6007, 0.9272], ["O", "4e", 0.4214, 0.0987, 0.8188]], "relaxed_in": "r²SCAN", "starting_structure": "a guess, made by putting other elements into another crystal's structure, and relaxing or resizing it with learned potentials", "slab": {"atoms": 144, "thickness_A": 19.0, "surface_cell": {"a": 7.78, "b": 13.48, "gamma": 93.9}}}, "values": {"surface_energy_J_per_m2": 0.98, "ionisation_energy_eV": 6.63, "electron_affinity_eV": 5.35, "ionisation_energy_hse06_eV": 7.39, "electron_affinity_hse06_eV": 5.19, "gap_at_face_eV": 0.54, "filled_surface_states_above_valence_top_eV": 0.75, "tensile_surface_stress_averaged_over_directions_N_per_m": 0.0, "outer_atoms_move_out_from_slab_middle_A": {"O": {"least": -0.98, "greatest": -0.53}}, "moment_within_spheres_of_topmost_atoms_μB": {"Gd": 6.83}, "their_moment_within_spheres_in_the_crystal_μB": {"Gd": 6.85}}, "ground_state": {"method": "r²SCAN", "program": "dft", "energy_above_hull_meV_per_atom": 0, "magnetic_order": "antiferromagnetic", "kind_of_order_is_decided_in_this_method": false}, "notes_on_the_results": {"notes": ["Relaxing forms new O–O bonds of 1.31 Å.", "It moves O atoms by up to 2.1 Å, so the values are of a face that has rearranged, and may no longer end as it was cut.", "The values leave out spin–orbit coupling, which takes the crystal's gap from 1.29 to 1.29 eV, and can move both band edges.", "The remaining notes are on the crystal's structure and ground state.", "An estimate puts this formula's other structure higher. It rests on a stored DFT result in the DFT code's r²SCAN+rVV10, shifted by a fit to the scale of the DFT code's r²SCAN. Only the shift depends on a structure that a learned potential relaxed.", "The magnetic order is undecided, since the lowest states are too close to rank with confidence."]}, "run_times": {"this_property": ["The learned potential PET-OMat, first guess at the structure, which DFT may not use (24 atoms): 10 s on 4 vCPUs (AMD EPYC).", "The learned potential PET-OMat, screening and relaxations of candidate slabs, 4 runs (at most 96 atoms): from 93 s (1 face) to 11 min (13 faces) on 16 vCPUs, summing to 18 min.", "r²SCAN relaxation in a fixed cell, 6 runs (spin-polarised, cell with vacuum): from 68 s (48 atoms, 9 k-points, 5 steps) to 10 min (144 atoms, 6 k-points, 8 steps) on 16 vCPUs (AMD EPYC), summing to 30 min.", "r²SCAN single point, 19 runs (spin-polarised): from 20 s (24 atoms, 48 k-points) to 16 min (72 atoms, 70 k-points, cell with vacuum) on 16 vCPUs (AMD EPYC), summing to 65 min.", "r²SCAN single point (144 atoms, 40 k-points, spin-polarised, cell with vacuum): 31 min on 32 vCPUs (Intel Xeon).", "r²SCAN single point with band energies, 3 runs (spin-polarised, cell with vacuum): from 4.6 min (72 atoms, 18 k-points, bands at 22 k-points) to 16 min (144 atoms, 12 k-points, bands at 17 k-points) on 16 vCPUs (AMD EPYC), summing to 27 min.", "r²SCAN single point with band energies (24 atoms, 24 k-points, bands at 1 k-point, spin-polarised): 37 s on 4 vCPUs (AMD EPYC).", "HSE06 single point with band energies (24 atoms, 24 k-points, bands at 1 k-point, spin-polarised): 64 s on 16 vCPUs (AMD EPYC).", "HSE06 single point (96 atoms, 6 k-points, spin-polarised, cell with vacuum): 9.6 min on 32 vCPUs (AMD EPYC).", "HSE06 single point, 2 runs (48 atoms, spin-polarised, cell with vacuum): 3.8 min (9 k-points) and 5.2 min (6 k-points) on 16 vCPUs (AMD EPYC).", "Together these used 62 vCPU-hours.", "These runs were for 5 cuts of its faces together."]}}